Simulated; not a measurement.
{"formula": "Cs2SnI4", "space_group": "I4/mmm", "property": "Bader charges", "method": {"name": "r²SCAN+rVV10, with Bader's analysis of the density", "program": "our DFT code", "known_error": "In our tests on over 100 crystals, our DFT code's and VASP's mean charges of an element differed by 0.01 e in the median, and by about 0.3 e at most, in perchlorates, where our DFT code's match a calculation with all the electrons."}, "notes": ["Sites are numbered by element in the order of the structure's list, and are given only where an element's atoms differ by 0.05 e or more.", "A Bader charge is not an oxidation state: in a salt it's usually smaller, and in an alloy it also counts how the atoms share the space.", "Our own script averages the atoms' charges, and gives any maximum of the density on a bond between two like atoms of a non-metal or metalloid to those atoms.", "The values leave out spin–orbit coupling.", "The remaining notes are on the crystal's structure and ground state.", "With spin–orbit coupling a gap in r²SCAN+rVV10 is usually too narrow, so it needn't be nearer the real one than the gap without."], "caution": "The crystal's structure or ground state is in some doubt; see the notes after the results.", "values": {"mean_charges_e": {"Cs": 0.85, "Sn": 0.95, "I": -0.66}, "charges_of_unlike_sites_e": {"I1": -0.61, "I2": -0.72}, "mean_basin_volumes_Å3": {"Cs": 43.4, "Sn": 23.4, "I": 55.6}}, "structure": {"cell": {"a": 6.101, "c": 19.106}, "sites": [["Cs", "4e", 0, 0, 0.3621], ["Sn", "2a", 0, 0, 0], ["I", "4c", 0, 0.5, 0], ["I", "4e", 0, 0, 0.1651]], "relaxed_in": "r²SCAN+rVV10", "starting_structure": "a calculated one from the Open Quantum Materials Database"}, "ground_state": {"method": "r²SCAN+rVV10", "program": "our DFT code", "energy_above_hull_meV_per_atom": 32, "magnetic_order": "none"}, "notes_on_the_results": {"notes": ["The basins leave out 7% of the cell, where the density is under 0.001 electrons per bohr³.", "The remaining notes are on the crystal's structure and ground state.", "At its size, the gap in r²SCAN+rVV10 is typically 20 to 40% too narrow, by our tests, and can be under half the real one."]}, "run_times": {"this_property": ["Our DFT code, r²SCAN+rVV10 single point with Bader charges (7 atoms, 147 k-points): 29 s on 4 vCPUs (Intel Xeon)."]}}